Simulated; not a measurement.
{"formula": "MnFe3O5", "space_group": "Cmcm", "property": "magnetic ground state among collinear orders", "method": {"name": "r²SCAN+U (U = 1.7 eV on Mn and 2.5 eV on Fe)", "program": "dft", "known_error": "On oxides and halides with a U in our tests, it told rightly whether a magnet has a net moment or is an antiferromagnet in 158 of 184, missed measured ordered moments by 0.3 μB on average, and gave an order to 10 of 11 that really have none. Its competing phases and elements may have used one too. Put on one zero, their energies agreed within 0.13 meV per atom in nine of ten, but about one magnetic run in fifty ended in another state."}, "notes": ["The moments are spins alone, and a site's is that within a sphere whose radius is about 0.4 of its atom's shortest bond.", "A label such as Fe1 counts that element's sites, in the structure's order.", "In our tests on oxides, the gap in r²SCAN with a U missed measured ones by 0.5 eV on average, and was about as often too wide as too narrow."], "caution": "Some of these results are doubtful; see the notes after them.", "values": {"magnetic_order": "antiferromagnetic", "kind_of_order_is_decided_in_this_method": false, "net_moment_μB_per_formula_unit": 0.0, "site_moments_μB": {"Mn": [4.15, -4.15], "Fe1": [3.41, -3.41], "Fe2": [3.91, -3.91], "O1": [0.23, -0.23], "O2": [0.04, -0.04], "O3": [0.05, -0.05]}, "list_of_orders": [{"order": "the ground state's order (spins opposed in all of the Mn–Mn pairs at 2.96 Å, none of the Fe1–Fe2 pairs at 2.99 Å, all at 4.20 Å, all of the Fe2–Mn pairs at 4.25 Å and all of the Mn–Mn pairs at 6.31 Å)", "energy_meV_per_magnetic_atom": -106}, {"order": "spins opposed in none of the Mn–Mn pairs at 2.96 Å, all of the Fe1–Fe2 pairs at 2.99 Å, all at 4.20 Å, all of the Fe2–Mn pairs at 4.25 Å and none of the Mn–Mn pairs at 6.31 Å", "energy_meV_per_magnetic_atom": -104}, {"order": "spins opposed in none of the Mn–Mn pairs at 2.96 Å, all of the Fe1–Fe2 pairs at 2.99 Å, all at 4.20 Å, half of the Fe2–Mn pairs at 4.25 Å and all of the Mn–Mn pairs at 6.31 Å", "energy_meV_per_magnetic_atom": -94}, {"order": "Fe opposed to Mn (spins opposed in none of the Mn–Mn pairs at 2.96 Å, none of the Fe1–Fe2 pairs at 2.99 Å, none at 4.20 Å, all of the Fe2–Mn pairs at 4.25 Å and none of the Mn–Mn pairs at 6.31 Å)", "energy_meV_per_magnetic_atom": -69}, {"order": "parallel spins", "energy_meV_per_magnetic_atom": 0}]}, "structure": {"cell": {"a": 2.947, "b": 9.951, "c": 12.567}, "sites": [["Mn", "4c", 0, 0.4868, 0.25], ["Fe", "4a", 0, 0, 0], ["Fe", "8f", 0, 0.2622, 0.6127], ["O", "4c", 0, 0.8319, 0.25], ["O", "8f", 0, 0.0983, 0.1411], ["O", "8f", 0, 0.3501, 0.0475]], "relaxed_in": "r²SCAN+U (U = 1.7 eV on Mn and 2.5 eV on Fe)", "starting_structure": "a calculated one from the Open Quantum Materials Database"}, "ground_state": {"method": "r²SCAN+U", "program": "dft", "energy_above_hull_meV_per_atom": 52}, "notes_on_the_results": {"notes": ["By their coarse meshes of k-points, the list's energies can be several meV off.", "The lowest calculated mixture of competing phases rests on the fitted energy of Fe, with which that metal's compounds are usually off by 0.1 eV for each of its atoms, and seldom by over 0.3. Alloys and other metal-rich compounds of Fe are left out in r²SCAN+U, and one of them might lower the mixture.", "The magnetic order is undecided, since the lowest states are too close to rank with confidence. One of them has a net moment of 1.0 μB per formula unit, and the values are for another. Spins are opposed in all of the Fe1–Fe1 pairs at 2.95 Å and in all of the Fe2–Fe2 pairs at 2.95 Å. The pairs that O bridges at over 140° are Fe–O–Fe at 4.18 Å (169°), all opposed; and Fe–O–Mn at 4.23 Å (153°), all opposed.", "This is the lowest state found from 52 collinear starts. The list's distances and energies, per Mn or Fe atom, are from rougher runs with fewer k-points, on the structure relaxed from parallel spins. With the two compared states relaxed and with the full k-points, this state lies 111 meV per Mn or Fe atom below parallel spins. The gap depends on the order: in r²SCAN+U and on the same k-points, another state, with a net moment of 1.0 μB per formula unit, has a gap that is 0.69 eV narrower. The list leaves out further states, from −94 up.", "In its magnetic order, a distortion strains the crystal by up to 0.3% and shifts atoms by up to 0.04 Å, which is averaged out in the structure that is given. Before that averaging, Mn has 8 O (6 at 2.10 to 2.34 and 2 at 2.89 Å).", "The electrons with a U may settle in several states, and this is the lowest that a search found in this cell."]}}